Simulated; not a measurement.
{"title": "Diffusion of Y through ZrB₂, by Zr vacancies", "series": ["Guests in ZrB₂, on the Zr site", "Y in conducting borides, oxides and phosphides, on a metal's site"], "method": "Plane-wave PAW DFT in our DFT code, in a neutral periodic cell of the ideal crystal, of fixed size, at 0 K, with no zero-point energy or spin–orbit coupling. The learned potential PET-OMat-S 1.0 proposed starting structures, and gives none of the values. r²SCAN relaxed them with quicker settings: a 2×2×2 k-mesh, a smearing of 0.2 eV, coarser grids, larger cores for a host's late metals, and plane waves that fade out around 390 eV. r²SCAN's energies are single points at those structures, on a 5×5×5 mesh (interpolated from a coarser one) with that cutoff at 390 eV and a search for lower electronic and magnetic states, and are extrapolated from a smearing of 0.1 eV to none. PBEsol, RPBE and optB86b-vdW gave single points on the coarse mesh, with spin only where r²SCAN has moments and with those structures stretched to each one's own lattice, and take r²SCAN's correction for the mesh.", "search": "The potential found 6 forms and tried 34 paths between them. r²SCAN then made 7 relaxations, screened the saddles that could matter by single points, and made 4 climbing-image elastic bands, from bent starts. No saddle's vibrations were calculated. The search allows one vacancy, within 5.8 Å of the guest, and at most one host atom on a wrong site, so it leaves out clusters of vacancies. This is diffusion through the perfect lattice, while in a real film grain boundaries are often much faster.", "definitions": "The migration barrier is the highest saddle of the lowest path found on which the guest can travel without end, over the defect's lowest form. The pair has to travel as a whole, so the vacancy must also get round the guest, or leave it and come back. A binding energy is positive where the two attract. The activation energies are the highest saddle over the lone guest on its site, with and without the cost of making the vacancy, and hold at low temperature while few guests are paired. But where a vacancy costs less than the binding energy, most guests on these sites are paired in equilibrium, so the one with equilibrium vacancies counts from the pair, and equals the migration barrier. Clusters aren't allowed for. A guest that prefers another sort of site has to pay that difference too. A removed host atom goes to a reservoir at either of two limits. Each is where the host meets that pure element (hexagonal close-packed Zr; α-rhombohedral B) or, if that comes first, where the other element's vacancies cost nothing. Each method has its own limits, which are named as in r²SCAN. These are outer bounds, which ignore antisites, the host's other compounds and any that the guest would form. A relaxation volume is by how much the defect would swell the crystal at a fixed shape (which the bulk modulus also assumes), and directions are on the conventional cell's three axes.", "known_errors": "Against measurements, the main method's activation energies with equilibrium vacancies, taken at a pure element's chemical potential or midway between the two and not at these records' narrower limits, were 51% off on average (2.25 eV, and at worst 101% too high, for Mo in MoSi₂) for 10 cases in TiC, ZrC, NbC, NiAl, MoSi₂, TiSi₂, CoSi₂ and TiN, and 9 were too high. That misses our mark for the values. The other functionals erred alike. The cell's size and the search's limits explain a part. The rest, which wasn't tested, is probably that real samples are off stoichiometry, and diffuse by clusters of defects or along boundaries. So diffusion in a real film may be many decades faster. The barrier wasn't checked apart from the other terms. In tests, a final mesh 1.6 times as dense moved 9 barriers by 0.01 eV on average (0.4% of their size, and 0.03 eV at most), and 21 vacancies' formation energies by 0.03 eV on average (1.4% of their size, and 0.13 eV at most). Cells of twice the size moved 14 barriers by 0.09 eV on average (3.0% of their size, and 0.39 eV at most), and 12 vacancies' formation energies by 0.07 eV on average (2.3% of their size, and 0.29 eV at most). VASP in our DFT code's place moved 7 barriers by 0.01 eV on average (0.3% of their size, and 0.02 eV at most), and 4 vacancies' formation energies by 0.01 eV on average (0.3% of their size, and 0.02 eV at most). The search can miss a lower path or form. Of 53 routes that a test searched again, twice as hard and with other potentials, 4 ended with a saddle or a resting form over 0.1 eV lower, and 2 with one that much higher, by up to 23% of the barrier. Binding energies are less sure in proportion. The denser mesh moved 7 of them by 0.03 eV on average (9% of their size, and 0.06 eV at most), and the larger cells moved 10 by 0.04 eV (10%, and 0.14 eV at most).", "host": {"name": "ZrB₂", "structure": "AlB₂ type", "space_group": "P6/mmm (191)", "r²SCAN lattice constants, Å": [3.168, 3.168, 3.551], "r²SCAN bulk modulus, GPa": 243, "supercell": "192 sites, at least 12.67 Å from their images", "formation energy, eV per atom": {"r²SCAN": -1.07, "PBEsol": -1.08, "RPBE": -1.0, "optB86b-vdW": -1.05}, "r²SCAN mean Bader charges, e": {"Zr": 1.65, "B": -0.83}, "r²SCAN chemical potentials, in eV from the pure elements'": {"Zr-rich": {"Zr": 0.0, "B": -1.6}, "B-rich": {"Zr": -3.2, "B": 0.0}}}, "values": {"migration barrier, eV": {"r²SCAN": 5.96, "PBEsol": 6.09, "RPBE": 5.8, "optB86b-vdW": 5.92}, "vacancy's formation energy, eV": {"against pure Zr": {"r²SCAN": 5.22, "PBEsol": 5.71, "RPBE": 5.01, "optB86b-vdW": 5.39}, "Zr-rich": {"r²SCAN": 5.22, "PBEsol": 5.71, "RPBE": 5.01, "optB86b-vdW": 5.39}, "B-rich": {"r²SCAN": 2.02, "PBEsol": 2.47, "RPBE": 2.02, "optB86b-vdW": 2.24}}, "activation energy with equilibrium vacancies, eV": {"Zr-rich": {"r²SCAN": 11.35, "PBEsol": 11.97, "RPBE": 10.95, "optB86b-vdW": 11.47}, "B-rich": {"r²SCAN": 8.15, "PBEsol": 8.73, "RPBE": 7.97, "optB86b-vdW": 8.31}}, "binding energy of the lowest pair, eV": {"r²SCAN": -0.17, "PBEsol": -0.17, "RPBE": -0.15, "optB86b-vdW": -0.15}, "activation energy at a fixed concentration of vacancies, eV": {"r²SCAN": 6.13, "PBEsol": 6.26, "RPBE": 5.95, "optB86b-vdW": 6.08}, "r²SCAN binding energy of a pair 5.49 Å apart, eV": -0.17, "the path's highest hop that moves the guest": {"in which": "the guest moves 3.04 Å", "its top over the lowest pair, eV": {"r²SCAN": 4.76, "PBEsol": 4.86, "RPBE": 4.65, "optB86b-vdW": 4.76}}, "directions": "That barrier is for travel within the (0 0 1) plane or any equivalent. A vacancy that goes further than 5.8 Å from the guest wasn't tried, and might open more directions at that barrier.", "migration barrier in all three dimensions (an upper bound), eV": {"r²SCAN": 8.8, "PBEsol": 8.85, "RPBE": 8.36, "optB86b-vdW": 8.73}, "agreement": "r²SCAN, PBEsol, RPBE and optB86b-vdW put the migration barrier from 5.80 to 6.09 eV, a spread of 5% of r²SCAN's value."}, "rates": {"about": "Each is log₁₀ of a rate in s⁻¹, as ν exp(−E/kT) with that functional's energy. ν is 5.8 THz, the frequency in a sine-shaped well of the limiting hop's r²SCAN height, length and mass. That leaves out the entropy and the number of equivalent hops, which can add two or more decades, and an error of 0.1 eV is 0.75 decades at 400 °C.", "one pair's passages over the highest saddle": {"100 °C": {"r²SCAN": -67.7, "PBEsol": -69.6, "RPBE": -65.6, "optB86b-vdW": -67.3}, "400 °C": {"r²SCAN": -31.9, "PBEsol": -32.9, "RPBE": -30.7, "optB86b-vdW": -31.6}, "800 °C": {"r²SCAN": -15.2, "PBEsol": -15.9, "RPBE": -14.5, "optB86b-vdW": -15.1}}}, "the lowest form, in r²SCAN": {"form": "The guest is on a site of Zr, 0.01 Å from its centre. Empty site: Zr (5.5 Å from the guest).", "guest's nearest atoms' distances, Å": {"B": [2.57, 2.57, 2.57, 2.57, 2.58, 2.58, 2.58, 2.58, 2.58, 2.58, 2.59, 2.59], "Zr": [3.17, 3.18, 3.19, 3.19, 3.19, 3.19]}, "guest's Bader charge, e": 1.56, "guest's Bader volume, Å³": 11.9, "guest's moment, μB": 0.0, "relaxation volume, Å³": 1.1, "atoms around the guest (x y z from it, Å)": "B 1.59 -0.92 1.80; B -1.59 -0.92 1.80; B 1.59 -0.92 -1.80; B -1.59 -0.92 -1.80; B 1.60 0.93 1.80; B -1.60 0.93 1.80; B -1.60 0.93 -1.80; B 1.60 0.93 -1.80; B 0.00 1.85 1.80; B 0.00 1.85 -1.80; B 0.00 -1.85 1.81; B 0.00 -1.85 -1.81; Zr 3.17 0.01 0.00; Zr -3.18 0.01 0.00; Zr 1.57 -2.78 0.00; Zr -1.59 2.76 0.00; Zr -1.57 -2.78 0.00; Zr 1.60 2.76 0.00"}, "the highest saddle, in r²SCAN": {"on a hop in which": "an atom of Zr moves 3.08 Å", "that atom's nearest atoms' distances, Å": {"B": [2.26, 2.26, 2.27, 2.27], "Zr": [2.8, 2.84]}, "guest's nearest atoms' distances, Å": {"B": [2.56, 2.57, 2.57, 2.57, 2.58, 2.58, 2.59, 2.59, 2.61, 2.61, 2.61, 2.61], "Zr": [3.13, 3.14, 3.21, 3.22, 3.25]}, "guest's Bader charge, e": 1.59, "guest's Bader volume, Å³": 12.2, "guest's moment, μB": 0.0, "relaxation volume, Å³": 7.1, "atoms around the guest (x y z from it, Å)": "B -1.57 -0.87 -1.83; B -1.57 -0.87 1.83; B 0.02 -1.81 -1.82; B 0.02 -1.81 1.82; B 1.63 -0.86 1.81; B 1.63 -0.86 -1.81; B -1.57 0.98 1.81; B -1.57 0.98 -1.81; B 1.62 0.98 -1.79; B 1.62 0.98 1.79; B 0.02 1.90 -1.79; B 0.02 1.90 1.79; Zr -3.13 0.04 0.00; Zr 1.70 -2.64 0.00; Zr 3.20 0.08 0.00; Zr -1.57 2.81 0.00; Zr 1.62 2.82 0.00"}, "path": {"about": "Energies here are r²SCAN's with the quicker settings, over form A, which is the lowest with the final ones. These hops can be repeated without end, and each round advances the guest by 1.58 Å along [1 0 0] on average.", "forms": {"A": {"energy, eV": 0.0, "form": "The guest is on a site of Zr, 0.01 Å from its centre. Empty site: Zr (5.5 Å from the guest)."}, "B": {"energy, eV": 0.07, "form": "The guest is on a site of Zr, 0.07 Å from its centre. Empty site: Zr (3.1 Å from the guest)."}}, "hops": [{"from": "A", "to": "B", "in which": "an atom of Zr moves 3.08 Å", "top, eV": 5.96}, {"from": "B", "to": "B", "in which": "the guest moves 3.04 Å", "top, eV": 4.77}, {"from": "B", "to": "A", "in which": "an atom of Zr moves 3.08 Å", "top, eV": 5.96}]}, "run_times": ["r²SCAN relaxation of the perfect supercell, in our DFT code (192 atoms): 78 s on 16 vCPUs (AMD EPYC).", "r²SCAN single points at the full cutoff, on the fine mesh with a search for lower electronic states, and on the coarse mesh, in our DFT code, 2 runs (191 to 192 atoms): 706 to 953 s each on 16 vCPUs (AMD EPYC, Intel Xeon).", "single points in PBEsol, RPBE, optB86b-vdW, in our DFT code, 2 runs (191 to 192 atoms): 275 to 293 s each on 8 vCPUs (AMD EPYC, Intel Xeon).", "relaxations of a reference crystal or molecule in each functional, in our DFT code, 8 runs (2 to 36 atoms): 6 to 49 s each on 8 vCPUs (AMD EPYC, Intel Xeon).", "a search for forms and paths with the learned potential PET-OMat-S 1.0, which only proposes structures (191 atoms): 681 s on 8 vCPUs (Intel Xeon).", "a stretch of the search for the lowest path, which is many r²SCAN relaxations and elastic bands, in our DFT code (191 atoms): 88 s on one H100.", "r²SCAN single points at the full cutoff, on the fine mesh with a search for lower electronic states, and on the coarse mesh, in our DFT code, 7 runs (191 to 192 atoms): 28 to 38 s each on one H100.", "single points in PBEsol, RPBE, optB86b-vdW, in our DFT code, 2 runs (191 to 192 atoms): 13 to 35 s each on one H100.", "a search for single sites' forms with the learned potential PET-OMat-S 1.0, which only proposes structures, 2 runs (191 to 192 atoms): 117 to 496 s each on 4 vCPUs (AMD EPYC, Intel Xeon).", "r²SCAN relaxations of one site, in our DFT code, 2 runs (191 to 192 atoms): 77 to 101 s each on 8 vCPUs (AMD EPYC, AMD EPYC 9755)."]}